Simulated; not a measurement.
{"material": "amorphous SiO₂/largely crystalline HfO₂ with an oxide layer of 75% Y and 25% Lu", "family": "dipole layers between amorphous silica and largely crystalline hafnia", "design": {"dopant": "Y", "codopant": "Lu", "share": 25}, "added_cations_1e14_per_cm2": {"Lu": 1.81, "Y": 5.44}, "method": "Learned potentials made this structure. NEP89 quenched the two films, and PET-MAD relaxed them, and then, with every mass set to 25 u, melted the middle of the stack at 5000 K, held it at 3200 K for 4.5 ps, cooled it to 1400 K in 9 ps and then to 100 K, and relaxed it. r²SCAN at 500 eV (PAW, Γ point, dipole correction) then relaxed it for up to 12 steps, towards 0.12 eV/Å. Atoms tagged 0 stayed where the potentials put them, and those tagged 2 moved as one body. The undoped stacks' and crystalline oxides' values were calculated beforehand in the DFT code, with the same PAW files. A threshold shift is the vacuum step of a blank, which is the same stack with a layer of HfO₂, less this stack's.", "check_against_measurements": "This method missed its check: for six elements, differences between mean shifts were 0.32 V off, where 0.25 was allowed and predicting no change gives 0.44. That supports a large change's direction, and not its size. The other quantities are unchecked. No measured shift was compared for Lu. Measured with Y alone, in other stacks: −0.14 V for 0.1 nm of its oxide, and −0.22 V for 0.7 nm (Zheng et al., IEEE Transactions on Electron Devices, 2022).", "limits": "There is no silicon channel, gate metal or fixed charge, and the layer was put at the interface by hand. The potentials have no explicit long-range electrostatics. PET-MAD's energies favour large dipoles more than r²SCAN's do, so it probably exaggerates differences between layers. The slab's free faces can set its gap. The melt's height is fixed by an assumed volume for each oxide, which the added thickness mostly repeats.", "note": "This is one small glass. Its step scatters from glass to glass by 0.6 to 1.2 V, depending on the layer, so only the mean of many is a prediction. A state's shares are as the DFT code divides it among the atoms, and another division would give other shares.", "zero_of_the_shifts": "The blank only adds HfO₂ to HfO₂, which should shift nothing, yet its vacuum step lies 0.26 ± 0.05 V from that of the stack with no layer, for an unknown cause. So the zero of these shifts is unsure by about that much, and those from the blank were mostly more negative than the measured ones.", "threshold_shift_of_all_cells_V": {"mean": -0.288, "standard_error": 0.077, "cells": 128, "mean_from_the_stack_with_no_layer": -0.024}, "r2SCAN": {"vacuum_step_hafnia_less_silica_eV": 1.605, "slab_gap_eV": 1.868, "highest_filled_state_shares": {"O": 0.91, "Si": 0.0, "Hf": 0.01, "Y": 0.03, "Lu": 0.05}, "lowest_empty_state_shares": {"O": 0.58, "Si": 0.42, "Hf": 0.0, "Y": 0.0, "Lu": 0.0}, "threshold_shift_V": -3.459, "largest_force_left_eV_per_angstrom": 0.106, "dopants": {"Lu": {"effective_coordination_number": 5.65, "oxygen_bond_angstrom": 2.219, "share_of_its_oxygens_on_Si": 0.25, "share_of_its_oxygens_on_Hf": 0.58}, "Y": {"effective_coordination_number": 5.53, "oxygen_bond_angstrom": 2.298, "share_of_its_oxygens_on_Si": 0.33, "share_of_its_oxygens_on_Hf": 0.54}}, "Si_O_Si_bridges": 43, "oxygens_on_one_Si": 9, "O_O_bonds": 0}, "structure_from_the_learned_potentials": {"cell_angstrom": [10.5, 10.5, 29.0], "elements": "O O O O O O O O O O Si O O Si O Si O Si Si Si O O Si O Si Si O O O O O O O O O Si Si Si Si O O O O Si Si Si Si O O O O O O Si O Si Si Si O Si Si O O O Si O O O O O O O Hf O O Hf O O O Hf Hf O Hf O Hf Hf Hf Hf O Hf O O Hf O O O Hf Hf Hf O O O O O O O O O O O O Hf Hf O Hf Hf O O O Hf O O Hf O O O O O Hf O O O O O O Hf O O Hf O O O O Hf O Y Y O O Lu O O O Lu Y O Y O O Y Y O O O", "tags": "00000010100110011001011100111000000101111111001101010010101110101011111111121122221111221121212211222221111222121122121111112121212212212211222211111111111111111111", "positions_angstrom": [[5.554, 1.892, 6.115], [6.562, 4.452, 5.606], [10.26, 9.547, 7.552], [0.335, 1.472, 8.671], [4.855, 10.169, 7.479], [3.696, 0.195, 5.138], [9.551, 4.457, 12.092], [0.95, 10.071, 5.225], [1.124, 8.961, 12.563], [6.982, 8.707, 7.58], [5.445, 3.518, 6.409], [5.888, 2.78, 14.034], [4.397, 0.038, 11.243], [2.313, 3.588, 6.042], [0.058, 5.784, 7.818], [4.324, 6.386, 9.412], [9.886, 4.376, 15.792], [0.138, 5.9, 6.203], [1.889, 1.726, 8.274], [3.379, 5.936, 12.412], [4.656, 7.613, 8.384], [2.849, 5.758, 8.593], [10.315, 2.856, 16.176], [8.097, 4.294, 9.76], [2.177, 0.62, 5.599], [10.296, 10.442, 8.881], [6.913, 3.878, 12.072], [2.031, 0.894, 11.825], [8.782, 2.252, 11.054], [8.821, 9.131, 5.522], [3.919, 3.954, 5.951], [5.776, 3.847, 7.999], [0.394, 7.495, 5.853], [2.238, 0.575, 7.207], [6.264, 9.827, 5.339], [5.856, 9.794, 11.39], [7.304, 8.705, 5.967], [3.444, 1.317, 11.082], [1.319, 5.391, 8.774], [9.778, 2.329, 17.68], [8.832, 0.072, 9.551], [5.731, 5.583, 9.619], [3.678, 6.534, 10.871], [0.397, 5.358, 11.671], [7.601, 5.665, 6.049], [6.919, 4.729, 8.803], [8.589, 0.665, 11.059], [5.982, 8.786, 12.586], [7.612, 5.646, 7.671], [0.634, 6.957, 14.146], [9.173, 5.46, 5.602], [9.864, 0.217, 11.965], [2.057, 3.175, 7.59], [10.387, 9.056, 6.009], [0.82, 9.813, 10.007], [5.102, 0.3, 5.995], [5.354, 3.428, 12.676], [5.566, 8.991, 8.345], [0.68, 4.865, 10.098], [0.88, 10.259, 11.6], [8.306, 3.738, 11.261], [7.103, 7.134, 5.512], [4.519, 4.815, 12.77], [1.957, 2.213, 5.176], [10.438, 7.833, 13.005], [1.336, 4.87, 5.692], [5.991, 9.234, 9.859], [9.163, 8.563, 13.624], [1.868, 5.174, 12.301], [10.321, 6.87, 11.661], [2.922, 1.695, 9.544], [7.092, 0.382, 11.525], [4.677, 3.168, 18.542], [7.559, 10.487, 14.979], [8.233, 7.002, 20.193], [1.248, 7.265, 22.329], [9.956, 7.408, 18.248], [6.457, 1.906, 18.221], [8.248, 5.9, 23.805], [9.998, 4.6, 23.434], [4.75, 2.016, 22.332], [4.75, 5.897, 23.801], [10.04, 5.967, 19.662], [8.295, 1.832, 20.087], [1.243, 3.333, 18.657], [8.16, 8.511, 18.278], [6.496, 9.849, 23.431], [6.501, 4.604, 23.432], [9.922, 10.022, 17.862], [6.479, 0.48, 19.648], [6.496, 8.376, 22.039], [1.182, 5.349, 18.362], [1.247, 2.014, 22.333], [1.305, 7.072, 20.166], [1.247, 8.705, 23.854], [8.246, 0.647, 23.808], [4.788, 8.921, 17.487], [9.927, 0.519, 19.662], [9.996, 9.851, 23.432], [2.999, 3.126, 22.048], [9.998, 3.126, 22.046], [8.245, 8.706, 23.851], [4.751, 3.457, 23.858], [4.731, 9.816, 19.486], [1.191, 9.841, 19.856], [2.856, 1.88, 18.407], [2.996, 4.027, 19.519], [4.744, 0.647, 23.804], [9.998, 8.376, 22.042], [2.998, 8.378, 22.042], [4.451, 2.654, 16.628], [8.247, 7.264, 22.327], [3.066, 6.027, 19.48], [7.724, 5.962, 14.865], [4.747, 7.265, 22.327], [2.999, 4.6, 23.434], [1.013, 1.901, 20.161], [1.249, 5.896, 23.802], [1.481, 0.009, 15.06], [6.451, 5.973, 19.692], [7.284, 3.497, 16.451], [6.36, 7.477, 18.24], [1.308, 8.479, 18.277], [0.98, 8.165, 16.327], [8.249, 3.457, 23.858], [4.732, 6.871, 20.293], [9.995, 5.848, 21.846], [4.525, 10.33, 15.985], [8.248, 2.014, 22.334], [4.742, 1.773, 20.21], [1.247, 3.454, 23.862], [2.99, 0.599, 21.847], [5.344, 7.773, 15.845], [2.998, 5.849, 21.848], [9.994, 0.598, 21.849], [3.002, 0.393, 19.712], [4.747, 8.705, 23.855], [6.495, 0.599, 21.848], [8.04, 3.387, 18.45], [8.23, 9.798, 19.881], [1.245, 0.646, 23.806], [6.5, 5.849, 21.844], [6.501, 3.127, 22.045], [2.996, 9.852, 23.432], [8.429, 8.245, 16.282], [2.389, 8.535, 14.722], [6.274, 5.899, 16.545], [4.354, 2.533, 11.698], [2.742, 9.938, 17.785], [7.016, 8.52, 14.452], [9.623, 1.957, 15.043], [3.151, 7.525, 18.101], [4.821, 5.243, 18.193], [2.815, 1.14, 16.346], [9.722, 10.167, 15.499], [1.393, 2.87, 16.554], [8.074, 3.871, 14.514], [8.001, 5.451, 18.117], [6.653, 9.937, 17.779], [9.878, 6.588, 16.01], [6.197, 1.365, 16.002], [3.384, 7.096, 13.458], [9.826, 4.029, 19.484], [6.457, 3.984, 19.608]]}, "structure_after_r2SCAN": {"cell_angstrom": [10.5, 10.5, 29.0], "elements": "O O O O O O O O O O Si O O Si O Si O Si Si Si O O Si O Si Si O O O O O O O O O Si Si Si Si O O O O Si Si Si Si O O O O O O Si O Si Si Si O Si Si O O O Si O O O O O O O Hf O O Hf O O O Hf Hf O Hf O Hf Hf Hf Hf O Hf O O Hf O O O Hf Hf Hf O O O O O O O O O O O O Hf Hf O Hf Hf O O O Hf O O Hf O O O O O Hf O O O O O O Hf O O Hf O O O O Hf O Y Y O O Lu O O O Lu Y O Y O O Y Y O O O", "tags": "00000010100110011001011100111000000101111111001101010010101110101011111111121122221111221121212211222221111222121122121111112121212212212211222211111111111111111111", "positions_angstrom": [[5.554, 1.892, 6.115], [6.562, 4.452, 5.606], [10.26, 9.547, 7.552], [0.335, 1.472, 8.671], [4.855, 10.169, 7.479], [3.696, 0.195, 5.138], [9.485, 4.419, 12.07], [0.95, 10.071, 5.225], [1.0, 8.883, 12.526], [6.982, 8.707, 7.58], [5.445, 3.518, 6.409], [5.703, 2.766, 13.917], [4.406, 0.098, 11.207], [2.313, 3.588, 6.042], [0.058, 5.784, 7.818], [4.3, 6.392, 9.418], [9.512, 4.38, 15.678], [0.138, 5.9, 6.203], [1.889, 1.726, 8.274], [3.262, 5.988, 12.393], [4.656, 7.613, 8.384], [2.828, 5.759, 8.587], [9.926, 2.851, 16.035], [8.099, 4.303, 9.743], [2.177, 0.62, 5.599], [10.296, 10.442, 8.881], [6.802, 3.887, 11.99], [2.009, 0.84, 11.801], [8.641, 2.228, 10.994], [8.821, 9.131, 5.522], [3.919, 3.954, 5.951], [5.776, 3.847, 7.999], [0.394, 7.495, 5.853], [2.238, 0.575, 7.207], [6.264, 9.827, 5.339], [5.809, 9.775, 11.364], [7.304, 8.705, 5.967], [3.393, 1.318, 11.063], [1.301, 5.396, 8.801], [9.4, 2.35, 17.547], [8.82, 0.061, 9.534], [5.714, 5.589, 9.6], [3.614, 6.566, 10.847], [0.318, 5.341, 11.667], [7.601, 5.665, 6.049], [6.919, 4.729, 8.803], [8.551, 0.634, 11.052], [5.793, 8.65, 12.443], [7.612, 5.646, 7.671], [0.361, 6.799, 14.046], [9.173, 5.46, 5.602], [9.849, 0.264, 11.946], [2.057, 3.175, 7.59], [10.387, 9.056, 6.009], [0.801, 9.798, 10.003], [5.102, 0.3, 5.995], [5.216, 3.476, 12.589], [5.566, 8.991, 8.345], [0.643, 4.82, 10.086], [0.839, 10.217, 11.615], [8.236, 3.723, 11.247], [7.103, 7.134, 5.512], [4.438, 4.89, 12.722], [1.957, 2.213, 5.176], [10.273, 7.77, 12.928], [1.336, 4.87, 5.692], [5.996, 9.281, 9.825], [8.975, 8.533, 13.452], [1.804, 5.151, 12.257], [10.233, 6.845, 11.533], [2.912, 1.678, 9.52], [7.089, 0.284, 11.568], [4.286, 3.24, 18.325], [7.23, 10.42, 14.827], [7.807, 7.119, 19.992], [0.812, 7.371, 22.128], [9.565, 7.509, 18.093], [6.065, 1.974, 18.05], [7.811, 6.006, 23.604], [9.562, 4.706, 23.233], [4.314, 2.122, 22.131], [4.314, 6.003, 23.6], [9.604, 6.042, 19.478], [7.872, 1.94, 19.904], [0.849, 3.426, 18.457], [7.775, 8.596, 18.121], [6.06, 9.955, 23.23], [6.064, 4.71, 23.231], [9.512, 10.09, 17.683], [6.062, 0.564, 19.483], [6.06, 8.482, 21.838], [0.734, 5.438, 18.115], [0.811, 2.12, 22.132], [0.894, 7.166, 19.939], [0.81, 8.811, 23.653], [7.809, 0.753, 23.608], [4.419, 8.962, 17.341], [9.514, 0.638, 19.467], [9.559, 9.957, 23.231], [2.562, 3.232, 21.847], [9.562, 3.232, 21.845], [7.808, 8.812, 23.65], [4.315, 3.563, 23.657], [4.314, 9.913, 19.298], [0.762, 9.941, 19.671], [2.472, 1.984, 18.21], [2.587, 4.141, 19.297], [4.308, 0.753, 23.603], [9.562, 8.482, 21.841], [2.561, 8.484, 21.841], [4.111, 2.664, 16.412], [7.811, 7.37, 22.126], [2.643, 6.126, 19.264], [7.372, 6.018, 14.704], [4.31, 7.371, 22.126], [2.563, 4.706, 23.233], [0.629, 1.992, 19.958], [0.812, 6.002, 23.601], [1.204, 0.037, 14.838], [6.028, 6.064, 19.524], [6.902, 3.582, 16.329], [5.967, 7.556, 18.066], [0.877, 8.594, 18.111], [0.519, 8.309, 16.125], [7.812, 3.563, 23.658], [4.296, 6.974, 20.07], [9.559, 5.954, 21.645], [4.129, 10.314, 15.786], [7.812, 2.12, 22.133], [4.321, 1.874, 20.004], [0.811, 3.56, 23.66], [2.554, 0.705, 21.646], [4.989, 7.804, 15.688], [2.562, 5.955, 21.647], [9.557, 0.704, 21.648], [2.579, 0.505, 19.527], [4.311, 8.811, 23.654], [6.059, 0.705, 21.647], [7.652, 3.462, 18.31], [7.824, 9.907, 19.703], [0.808, 0.752, 23.605], [6.063, 5.955, 21.643], [6.064, 3.233, 21.844], [2.56, 9.958, 23.231], [8.081, 8.235, 16.134], [2.204, 8.588, 14.765], [5.924, 5.937, 16.408], [4.212, 2.612, 11.61], [2.328, 10.024, 17.609], [6.746, 8.41, 14.349], [9.233, 1.956, 14.905], [2.721, 7.598, 17.83], [4.431, 5.312, 17.981], [2.47, 1.204, 16.159], [9.421, 10.136, 15.323], [1.006, 2.889, 16.365], [7.741, 3.913, 14.423], [7.66, 5.534, 17.986], [6.252, 10.01, 17.595], [9.558, 6.592, 15.924], [5.883, 1.314, 15.867], [3.166, 7.154, 13.414], [9.448, 4.101, 19.312], [6.049, 4.078, 19.409]]}, "run_times": ["melt and quench of 2 cells with the learned potential PET-MAD, 64 runs (164 atoms): 2,551 to 5,134 s each on 4 vCPUs (AMD EPYC, Intel Xeon).", "r²SCAN relaxation, 128 runs (164 atoms): 140 to 786 s each on 16 vCPUs (AMD EPYC, Intel Xeon).", "HSE06 single point, 4 runs (164 atoms): 558 to 772 s each on 16 vCPUs (AMD EPYC)."]}